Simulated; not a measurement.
{"formula": "Ti2AlC", "space_group": "R3m", "property": "core-level binding energy in X-ray photoemission", "of": {"line": "C 1s"}, "method": {"name": "HSE06 without the valence electrons' spin–orbit coupling, with a core electron lifted to the Fermi level on one atom in a supercell of 64 atoms, and the valence electrons relaxed (ΔSCF)", "program": "dft", "known_error": "In our tests without moments, this calculation in HSE06 missed 25 measured lines of B to Ti by 0.45 eV on average, mostly on the low side."}, "notes": ["The energies are the calculation's own, with no measured line to set their scale. In the supercell, the DFT code's search for a lower state of the electrons was off. Satellites, vibrations and surfaces are left out."], "caution": "The crystal's structure or ground state is in some doubt; see the notes after the results.", "structure": {"cell": {"a": 3.049, "c": 20.66}, "sites": [["Ti", "3a", 0, 0, 0], ["Ti", "3a", 0, 0, 0.2224], ["Al", "3a", 0, 0, 0.4446], ["C", "3a", 0, 0, 0.6119]], "relaxed_in": "r²SCAN", "starting_structure": "a calculated one from the Alexandria database"}, "values": {"binding_energy_from_the_fermi_level_eV": 281.48, "counted_from": "the Fermi level"}, "ground_state": {"method": "r²SCAN", "program": "dft", "energy_above_hull_meV_per_atom": 27, "magnetic_order": "none"}, "notes_on_the_results": {"notes": ["The same calculation in plain r²SCAN gives 281.69 eV. Part of that difference is the core's own, and alike in all of the element's crystals.", "The remaining notes are on the crystal's structure and ground state.", "The crystal lies 27 meV per atom above another structure of this formula, one from the Materials Project in space group P6_3/mmc."]}, "run_times": {"this_property": ["HSE06 single point (4 atoms, 512 k-points): 11 s on 16 vCPUs (AMD EPYC).", "HSE06 ΔSCF core-level binding energy from a ground state and a spin-polarised core-hole run (64 atoms, 32 k-points): 32 min on 32 vCPUs (AMD EPYC).", "r²SCAN single point (4 atoms, 512 k-points): 6 s on 4 vCPUs (Intel Xeon).", "r²SCAN ΔSCF core-level binding energy from a ground state and a spin-polarised core-hole run (64 atoms, 32 k-points): 1.9 min on 16 vCPUs (AMD EPYC).", "Together these used 18 vCPU-hours."]}}